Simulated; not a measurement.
{"formula": "Zn4Se3S", "space_group": "P-43m", "property": "infrared spectrum", "method": {"name": "r²SCAN, from the harmonic vibrations at Γ and the Born charges", "program": "dft", "known_error": "In our tests of r²SCAN on 200 measured infrared and Raman lines of 41 crystals, half of the frequencies were within 1.6% and nine in ten within 7%, soft ones worst, but no intensity was compared with a measurement."}, "notes": ["By symmetry, the optical modes are A1 + E, seen in Raman spectra alone; 4T2, seen in both Raman and infrared spectra; and 2T1, seen in neither.", "The lines are at their harmonic, transverse frequencies. Stability away from Γ wasn't calculated. Intensities are areas, averaged over directions and for a mole of the formula as it's written. A relative one has the largest as 100, and is null where symmetry forbids the line. Only the main shares of the kinetic energy are given. A line with no motion named may still stretch bonds.", "The remaining notes are on the crystal's structure and ground state.", "The gap in r²SCAN is typically 20 to 30% too narrow, by our tests."], "values": {"infrared_active_lines": 4, "strongest_line_cm-1": 210, "its_intensity_km_per_mol": 663, "total_intensity_km_per_mol": 1635, "highest_polar_longitudinal_frequency_cm-1": 305, "lines": [{"frequency_cm-1": 75, "symmetry": "T1", "relative_intensity": null, "raman_active": false, "kinetic_energy": "Zn 62%, Se 38%"}, {"frequency_cm-1": 78, "symmetry": "T2", "relative_intensity": 0, "raman_active": true, "kinetic_energy": "Zn 72%, Se 20%"}, {"frequency_cm-1": 200, "symmetry": "A1", "relative_intensity": null, "raman_active": true, "kinetic_energy": "Zn 100%"}, {"frequency_cm-1": 204, "symmetry": "E", "relative_intensity": null, "raman_active": true, "kinetic_energy": "Zn 100%", "motion": "stretches Zn–Se"}, {"frequency_cm-1": 204, "symmetry": "T2", "relative_intensity": 70, "raman_active": true, "kinetic_energy": "Se 77%, Zn 23%", "motion": "stretches Zn–Se"}, {"frequency_cm-1": 210, "symmetry": "T2", "relative_intensity": 100, "raman_active": true, "kinetic_energy": "Se 56%, Zn 43%", "motion": "stretches Zn–Se"}, {"frequency_cm-1": 214, "symmetry": "T1", "relative_intensity": null, "raman_active": false, "kinetic_energy": "Se 62%, Zn 38%", "motion": "stretches Zn–Se"}, {"frequency_cm-1": 284, "symmetry": "T2", "relative_intensity": 77, "raman_active": true, "kinetic_energy": "S 86%", "motion": "stretches Zn–S"}]}, "structure": {"cell": {"a": 5.597}, "sites": [["Zn", "4e", 0.2436, 0.2436, 0.2436], ["Se", "3c", 0, 0.5, 0.5], ["S", "1a", 0, 0, 0]], "relaxed_in": "r²SCAN", "starting_structure": "an ordered model of a disordered alloy, made by putting other elements into a structure from the Materials Project or the Crystallography Open Database and relaxing it with the learned potential PET-OMat"}, "ground_state": {"method": "r²SCAN", "program": "dft", "energy_above_hull_meV_per_atom": 7, "magnetic_order": "none"}, "notes_on_the_results": {"notes": ["The Born charges, as means over directions and each element's atoms, are 2.04 for Zn, −1.98 for Se and −2.23 for S. A flat surface's strongest phonon polariton, at which the permittivity is −1, lies at 302 cm⁻¹."]}, "run_times": {"this_property": ["r²SCAN DFPT Γ-point phonons, permittivity and Born charges with their ground state (8 atoms, 5×5×5 k-mesh, 5×5×5 k-mesh for the density and further k-points of its own for the field's response): 20 s on 16 vCPUs (AMD EPYC)."]}}